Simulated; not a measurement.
{"formula": "Sc2Ni", "space_group": "Fd-3m", "property": "surface energy and work function", "of": {"face": "(1 1 1)", "terminations": ["half a plane of Sc, with Ni at 0.90 Å beneath it as cut", "half a plane of Sc, with Ni at 0.90 Å beneath it as cut"]}, "method": {"name": "r²SCAN on a slab", "program": "dft", "known_error": "In our r²SCAN tests, work functions were 0.2 eV too low on average and up to 0.7 (37 faces of 16 crystals), and five elements' mean surface energies within 21% of measurement; compounds' are untested."}, "notes": ["The slab has no spin, so any moment that Ni would take up at the face is left out.", "The surface stress is rough: in our test on one face of a metal, it went from 0.8 to 1.9 N/m with the mesh and the thickness.", "The cut leaves half of one plane on each side, and a face that ends in a whole plane can have very different values.", "The cut breaks 23.8 Sc–Ni (2.62 to 3.12 Å), 23.8 Sc–Sc (3.12 to 3.21 Å) and 9.5 Ni–Ni (2.89 Å) bonds per nm², for the two new faces together.", "The slab's two sides end in the same planes, but their atoms may lie differently, so its energy and stress are their means, and any pair of numbers has one for each.", "The slab is bare and stoichiometric. A learned potential (PET-OMat) chose its cut and starting positions, from which r²SCAN relaxed it, with its middle held. A reconstruction may have been missed, and no other thickness was tried.", "The remaining notes are on the crystal's structure and ground state.", "A real form can lie above another if it is made at high pressure or temperature. DFT can also misrank two forms, as r²SCAN puts rutile above anatase, and hcp Co above bcc."], "caution": "The crystal's structure or ground state is in some doubt; see the notes after the results.", "structure": {"origin_choice": 2, "cell": {"a": 12.063}, "sites": [["Sc", "16c", 0, 0, 0], ["Sc", "48f", 0.4389, 0.125, 0.125], ["Ni", "32e", 0.2097, 0.2097, 0.2097]], "relaxed_in": "r²SCAN", "starting_structure": "a calculated one from the Materials Project", "slab": {"atoms": 96, "thickness_A": 13.9, "surface_cell": {"a": 8.53, "b": 14.77, "gamma": 90.0}}}, "values": {"mean_surface_energy_J_per_m2": 1.47, "work_function_eV": [3.18, 3.14], "mean_tensile_surface_stress_averaged_over_directions_N_per_m": 1.5, "outer_atoms_move_out_from_slab_middle_A": [{"Sc": -0.13}, {"Sc": -0.14}]}, "ground_state": {"method": "r²SCAN", "program": "dft", "energy_above_hull_meV_per_atom": 16, "magnetic_order": "none"}, "notes_on_the_results": {"notes": ["Another cut of this face gives 1.43 J/m², as the mean of its two sides.", "Another cut of this face gives 1.52 J/m².", "The remaining notes are on the crystal's structure and ground state.", "The crystal lies 16 meV per atom above another structure of this formula, one built by analogy with a form of Sc₂Pt, in space group Pnma."]}, "run_times": {"this_property": ["The learned potential PET-OMat, first guess at the structure, which DFT may not use (24 atoms): 8 s on 4 vCPUs (AMD EPYC).", "The learned potential PET-OMat, screening and relaxations of candidate slabs, 4 runs: from 81 s (at most 112 atoms, 1 face) to 3.9 min (at most 112 atoms, 6 faces) on 16 vCPUs, summing to 9.5 min.", "r²SCAN relaxation in a fixed cell, 7 runs (cell with vacuum): from 66 s (48 atoms, 25 k-points, 6 steps) to 7.7 min (96 atoms, 15 k-points, 13 steps) on 16 vCPUs (AMD EPYC), summing to 29 min.", "r²SCAN single point, 12 runs: from 50 s (24 atoms, 539 k-points) to 5.1 min (96 atoms, 28 k-points, cell with vacuum) on 16 vCPUs (AMD EPYC), summing to 30 min.", "Together these used 18 vCPU-hours.", "These runs were for 7 cuts of its faces together."]}}